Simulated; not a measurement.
{"step": "MoI4* + H* → MoI3* + HI*", "face": "tetragonal MoSi₂(112)", "about": "Part of a network of reactions for the thermal atomic layer deposition of MoSi2 on itself. The slab was cut from the crystal at rev-vdW-DF2's lattice (a = 3.215, c = 7.867 Å), and is 8.3 Å thick, with its lowest 57% of atoms held and Si outermost. In rev-vdW-DF2 it had the lowest surface energy of 19 endings of 9 low-index faces that aren't polar, each in its smallest cell, at chemical potentials midway between those of the film's equilibria with its two neighbouring solids. In rev-vdW-DF2's tests of this slab with Cl, CO and an adatom, a finer k-mesh than the energies' moved an energy of adsorption by up to 0.02 eV (1.8%), a wider cell (where the site was the same) by 0.03 eV (2.3%), and more held layers by 0.09 eV (7.4%), where the percentages are of those energies' mean size. Its outer atoms shift off their symmetric places, in patterns that lie within 0.02 eV a cell of one another. The film is taken to be this form of the crystal, though it may grow in another, or be amorphous.", "method": "Plane-wave PAW DFT in our DFT code. rev-vdW-DF2 made the structures and vibrations, from starts that learned potentials proposed, and r²SCAN+rVV10, optB88-vdW and RPBE are single points on those structures. optB88-vdW is close kin to rev-vdW-DF2, so their agreement shows little, and RPBE has no dispersion, so it binds large fragments too weakly. A star marks what is adsorbed. Each fragment is alone in its cell on a clean face, where a film that grows is crowded and rough. Energies are electronic, with no zero-point energy unless they say so. The slab is Mo24Si60, with its lowest 48 atoms held, in a cell of 1.24 nm² by 25 Å, with a dipole correction. Its k-mesh is 2×2 shifted for structures and 3×3 for energies, which are extrapolated from a Gaussian smearing of 0.2 eV. Each energy had a search for lower electronic states. rev-vdW-DF2's also tested for a magnet, and the other methods have spin only where it found one. Wavenumbers are with the slab held still, so by the reduced mass the stretch of a bond to one of its atoms is too low, by up to about half where that atom is much the lighter. Reactants and products are each at their lowest found, and apart, from runs that aren't among those timed here. For a metal complex that any cycle doses, a whole silane, H2, O2, O3 and N2O, that is only among the forms in which it lands from the gas. Atoms count as bonded within 1.22 times the sum of their covalent radii plus 0.1 Å, and hollows of different stacking aren't told apart.", "search": "The learned potential PET-MAD began 36 scans and 80 guesses with the bonds half made, and refined the lowest, which it also tried at 24 other places. Another learned potential climbed from 32 copies of the lowest tops. DFT tried 3 of the lowest paths, and a lower one may exist. Moves between sites and conformers are taken to be faster than the step. One calculator jumped between all these structures, which is the likely cause of any warning on its trajectory's energy.", "known_errors": ["Against 15 barriers of small molecules on Ru, Rh, Ir and NiAl, derived from measurements (three are those of functionals that match molecular beams, one of them RPBE), the mean absolute error was 0.41 eV (46% of the mean size) in rev-vdW-DF2, 0.50 (55%) in r²SCAN+rVV10, 0.35 (39%) in optB88-vdW and 0.16 (18%) in RPBE. On average rev-vdW-DF2 put the 7 from the gas 0.56 eV (77%) too low, the 5 splittings on the surface 0.29 eV (31%) too low and the 3 recombinations 0.28 eV (22%) too high. In rev-vdW-DF2, 29 differences between them of over 0.2 eV (0.87 on average) were 58% off, and 86% had the right sign. So rev-vdW-DF2 missed our pass mark (0.2 eV and 25%, with differences under 50% off and 85% right in sign). RPBE met it. Trends between faces are barely tested. No measured case had a halogen, a precursor or a large ligand, or was on Mo or a silicide.", "In all 26 whole reactions that were checked against tabulated enthalpies (of metal halides, carbonyls and RuO₄), all four methods put the way from the gaseous precursor to the film too far uphill, by a mean 1.6 to 1.9 eV a molecule (47% to 57% of the mean size). Their spread doesn't show this error, and how it's shared among the steps is unknown.", "A random 162 steps were searched again on PET-MAD alone, about three times as hard and from another seed. In rev-vdW-DF2 its top was over 0.1 eV lower (about 14% of a typical barrier) in 24, and that much higher in 11. Only 10 of the lower ones were converged saddles that lead to the products, and those were at most 0.5 eV lower.", "As a test of the program alone, VASP made r²SCAN+rVV10 single points on the same structures for 1099 steps of smaller fragments without spin. Its barriers differed from our DFT code's by a mean 0.004 eV (0.6% of their mean size), and by at most 0.03."], "outcome": "The top is a saddle that was converged on DFT's forces, with a negative curvature along its mode. DFT relaxations from its two sides gave the structures before and after it. Those could stop at 0.05 eV/Å, so either may be a shelf and no true minimum.", "top_above_the_reactants_eV": {"rev-vdW-DF2": 1.68, "r²SCAN+rVV10": 2.18, "optB88-vdW": 1.71, "RPBE": 1.83, "range": "0.50 eV, 27% of their mean size (0.50 eV without RPBE)"}, "reaction_energy_eV": {"rev-vdW-DF2": -0.13, "r²SCAN+rVV10": 0.03, "optB88-vdW": 0.02, "RPBE": -0.31, "range": "0.34 eV, 278% of their mean size (0.16 eV without RPBE)", "signs": "too near zero to tell"}, "rates": {"about": "By transition-state theory, at kT/h over the highest in free energy of the top and the two sides, with no tunnelling, diffusion or count of equivalent paths. Where two fragments meet, a constant is per site, and is to be multiplied by both coverages. The adsorbate's atoms vibrate harmonically on a rigid slab, with imaginary modes and those under 50 cm⁻¹ raised to that, which understates the entropy of what is loosely bound.", "°C": [200, 300, 400], "forward": {"rev-vdW-DF2_zero_point_change_to_the_top_eV": -0.1, "rev-vdW-DF2_prefactor_over_the_top_at_300_°C_per_s": "5.8e+12", "log10_rate_constant_per_s": {"rev-vdW-DF2": [-4.1, -1.1, 1.0], "r²SCAN+rVV10": [-9.4, -5.5, -2.7], "optB88-vdW": [-4.5, -1.4, 0.7], "RPBE": [-5.7, -2.4, -0.1], "range": [5.3, 4.4, 3.7], "range_without_RPBE": [5.3, 4.4, 3.7]}}, "backward": {"rev-vdW-DF2_zero_point_change_to_the_top_eV": -0.07, "rev-vdW-DF2_prefactor_over_the_top_at_300_°C_per_s": "1.1e+12", "log10_rate_constant_per_s": {"rev-vdW-DF2": [-6.5, -3.3, -1.0], "r²SCAN+rVV10": [-10.1, -6.2, -3.5], "optB88-vdW": [-5.3, -2.2, -0.1], "RPBE": [-10.0, -6.1, -3.4], "range": [4.8, 4.0, 3.4], "range_without_RPBE": [4.8, 4.0, 3.4]}}}, "in_rev-vdW-DF2": {"apart": {"MoI4*": "Mo to 1 Mo and 2 Si; I to 1 Si (×4)", "H*": "H to 1 Si", "MoI3*": "Mo to 2 Mo and 5 Si; I to 1 Si (×2); I to 2 Si", "HI*": "no bond to the slab"}, "along_the_path": {"before": {"eV_against_the_top_on_the_structures_mesh": -1.21, "parting_Mo1–I2_Å": 2.97, "forming_I2–H6_Å": 3.8, "bonded": "Mo to 1 Mo and 3 Si; I to 1 Si (×2); I to 2 Si; H to 1 Si"}, "top": {"eV_against_the_top_on_the_structures_mesh": 0.0, "parting_Mo1–I2_Å": 4.69, "forming_I2–H6_Å": 1.8, "bonded": "Mo to 1 Mo and 3 Si; I to 1 Si (×3)"}, "after": {"eV_against_the_top_on_the_structures_mesh": -0.62, "parting_Mo1–I2_Å": 6.49, "forming_I2–H6_Å": 1.67, "bonded": "Mo to 1 Mo and 4 Si; I to 1 Si (×3)"}}, "at_the_top": {"bonds_to_the_slab_Å": {"Mo1–Si(s)": [2.5, 2.59, 2.94], "Mo1–Mo(s)": [2.51], "I3–Si(s)": [2.87], "I4–Si(s)": [2.82], "I5–Si(s)": [3.08]}, "own_bonds_Å": {"Mo1–I3": 2.77, "Mo1–I4": 2.88, "Mo1–I5": 2.89, "I2–H6": 1.8}, "bader_charge_e": -0.58, "bader_charges_e": {"Mo1": 0.6, "I2": -0.12, "I3": -0.3, "I4": -0.35, "I5": -0.33, "H6": -0.07}, "work_function_eV": {"clean": 4.58, "with_it": 5.05}, "d_band_centre_of_the_bonded_atoms_when_clean_eV": -0.28, "largest_move_of_a_slab_atom_Å": 0.27, "wavenumbers_cm-1": "95i 14 27 35 39 46 53 68 79 84 93 101 163 191 204 387 452 709", "structure_Å": "Mo1 0.00 0.00 1.20; I2 0.36 -4.32 2.99; I3 2.30 -0.62 2.62; I4 -2.55 0.13 2.52; I5 0.39 2.53 2.54; H6 1.61 -4.80 1.80; Mo(s) 0.72 -0.53 -1.15; Si(s) -0.24 1.91 -0.41; Si(s) -0.69 -2.28 0.18; Si(s) 2.62 0.80 0.14; Si(s) -3.75 0.87 0.08"}}, "notes": ["Past the top further bonds part, to give MoI2* + HI* + I*, so the path doesn't end at the equation's products, and any backward rate follows only from detailed balance."], "run_times": ["a search for a fragment's poses with the learned potential PET-MAD (89 atoms): 1,385 s on 16 vCPUs (AMD EPYC).", "a search for a step's saddles with the learned potential PET-MAD (90 atoms): 4,327 s on 16 vCPUs (AMD EPYC).", "rev-vdW-DF2 search for a saddle and its ends in our DFT code, with the learned potential PET-MAD choosing the steps, 2 runs (90 atoms): 594 to 4,929 s each on 16 vCPUs (AMD EPYC).", "rev-vdW-DF2 relaxation of a slab in our DFT code (84 atoms): 23 s on 16 vCPUs (AMD EPYC).", "rev-vdW-DF2 single point on a slab in our DFT code, with a search for lower electronic states, 3 runs (84 to 90 atoms): 16 to 304 s each on 16 vCPUs (AMD EPYC).", "r²SCAN+rVV10 single point on a slab in our DFT code, with a search for lower electronic states, 2 runs (84 to 90 atoms): 92 to 209 s each on 16 vCPUs (AMD EPYC).", "optB88-vdW single point on a slab in our DFT code, with a search for lower electronic states, 2 runs (84 to 90 atoms): 29 to 69 s each on 16 vCPUs (AMD EPYC).", "RPBE single point on a slab in our DFT code, with a search for lower electronic states, 2 runs (84 to 90 atoms): 41 to 53 s each on 16 vCPUs (AMD EPYC).", "searches for saddles and their ends with a learned potential, and not DFT (90 atoms): 42 s on one shared H100.", "rev-vdW-DF2 force constants of an adsorbate by finite differences in our DFT code (90 atoms): 517 s on 16 vCPUs (AMD EPYC)."]}